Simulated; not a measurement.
{"material": "amorphous SiO₂/largely crystalline HfO₂ with an oxide layer of 50% Sc and 50% Y", "family": "dipole layers between amorphous silica and largely crystalline hafnia", "design": {"dopant": "Y", "codopant": "Sc", "share": 50}, "added_cations_1e14_per_cm2": {"Sc": 3.63, "Y": 3.63}, "method": "Learned potentials made this structure. NEP89 quenched the two films, and PET-MAD relaxed them, and then, with every mass set to 25 u, melted the middle of the stack at 5000 K, held it at 3200 K for 4.5 ps, cooled it to 1400 K in 9 ps and then to 100 K, and relaxed it. r²SCAN at 500 eV (PAW, Γ point, dipole correction) then relaxed it for up to 12 steps, towards 0.12 eV/Å. Atoms tagged 0 stayed where the potentials put them, and those tagged 2 moved as one body. The undoped stacks' and crystalline oxides' values were calculated beforehand in the DFT code, with the same PAW files. A threshold shift is the vacuum step of a blank, which is the same stack with a layer of HfO₂, less this stack's.", "check_against_measurements": "This method missed its check: for six elements, differences between mean shifts were 0.32 V off, where 0.25 was allowed and predicting no change gives 0.44. That supports a large change's direction, and not its size. The other quantities are unchecked. Measured with Sc alone, in other stacks: −0.05 V for a whole film of its oxide, with fixed charge taken out (Adachi et al., ECS Transactions 11(4), 157, 2007). Measured with Y alone, in other stacks: −0.14 V for 0.1 nm of its oxide, and −0.22 V for 0.7 nm (Zheng et al., IEEE Transactions on Electron Devices, 2022).", "limits": "There is no silicon channel, gate metal or fixed charge, and the layer was put at the interface by hand. The potentials have no explicit long-range electrostatics. PET-MAD's energies favour large dipoles more than r²SCAN's do, so it probably exaggerates differences between layers. The slab's free faces can set its gap. The melt's height is fixed by an assumed volume for each oxide, which the added thickness mostly repeats.", "note": "This is one small glass. Its step scatters from glass to glass by 0.6 to 1.2 V, depending on the layer, so only the mean of many is a prediction. A state's shares are as the DFT code divides it among the atoms, and another division would give other shares.", "zero_of_the_shifts": "The blank only adds HfO₂ to HfO₂, which should shift nothing, yet its vacuum step lies 0.26 ± 0.05 V from that of the stack with no layer, for an unknown cause. So the zero of these shifts is unsure by about that much, and those from the blank were mostly more negative than the measured ones.", "threshold_shift_of_all_cells_V": {"mean": -0.287, "standard_error": 0.081, "cells": 128, "mean_from_the_stack_with_no_layer": -0.023}, "r2SCAN": {"vacuum_step_hafnia_less_silica_eV": -0.326, "slab_gap_eV": 3.617, "highest_filled_state_shares": {"O": 0.95, "Si": 0.0, "Hf": 0.05, "Sc": 0.0, "Y": 0.0}, "lowest_empty_state_shares": {"O": 0.33, "Si": 0.0, "Hf": 0.14, "Sc": 0.53, "Y": 0.01}, "threshold_shift_V": -1.334, "largest_force_left_eV_per_angstrom": 0.09, "dopants": {"Sc": {"effective_coordination_number": 4.81, "oxygen_bond_angstrom": 2.078, "share_of_its_oxygens_on_Si": 0.2, "share_of_its_oxygens_on_Hf": 0.87}, "Y": {"effective_coordination_number": 5.22, "oxygen_bond_angstrom": 2.258, "share_of_its_oxygens_on_Si": 0.3, "share_of_its_oxygens_on_Hf": 0.8}}, "Si_O_Si_bridges": 44, "oxygens_on_one_Si": 8, "O_O_bonds": 0}, "structure_from_the_learned_potentials": {"cell_angstrom": [10.5, 10.5, 29.0], "elements": "O O O O O O Si O O O O Si O Si O O O O O O Si Si O O O Si O O Si Si O O Si O O O Si Si O O O Si O Si O Si O O O O O Si Si Si O O Si Si O Si O Si O Si O O O Si O O O Si O Hf Hf O O Hf O Hf Hf O O Hf O O Hf O O O O O Hf Hf Hf O O O O O O Hf O Hf O O O Hf O Hf O Hf Hf Hf O O Hf O O O O O O Hf O O O O O O O O Hf O O O Hf Hf O O Hf Hf O O Sc O O Y O Y Y Sc O Sc O O O Y O O Sc O O O", "tags": "01110010100100101010101110010100001011001011010001100111001001001101110112221122112222222111111122212222122211122111112121111222112112212122211111111111111111111111", "positions_angstrom": [[5.513, 0.102, 5.527], [9.641, 0.679, 9.859], [2.268, 9.646, 11.091], [6.319, 6.791, 10.17], [1.048, 9.253, 6.291], [4.401, 6.578, 8.416], [4.312, 3.66, 9.653], [0.268, 1.223, 5.486], [9.617, 2.548, 12.58], [9.171, 1.807, 7.472], [7.974, 6.078, 5.358], [5.776, 1.394, 11.257], [6.774, 4.021, 6.336], [9.333, 6.546, 8.1], [8.274, 0.223, 12.234], [2.059, 8.61, 8.605], [9.44, 8.78, 10.865], [5.366, 3.629, 8.418], [9.391, 6.493, 9.714], [2.837, 3.448, 8.978], [5.241, 7.604, 9.318], [8.251, 4.642, 6.137], [4.007, 4.984, 10.625], [0.039, 6.706, 12.11], [5.269, 5.252, 14.943], [6.03, 10.327, 8.542], [4.247, 4.987, 6.374], [6.289, 0.376, 10.059], [10.263, 1.562, 8.625], [2.634, 8.432, 10.099], [8.074, 7.434, 7.545], [4.642, 2.486, 6.119], [9.298, 1.867, 5.852], [9.106, 3.44, 5.415], [0.283, 0.112, 12.225], [2.879, 0.58, 6.026], [8.234, 1.802, 12.756], [0.941, 6.364, 13.378], [4.71, 0.629, 8.001], [7.489, 8.835, 5.431], [6.979, 2.4, 11.842], [4.408, 0.924, 6.411], [2.133, 6.924, 10.454], [1.794, 0.524, 11.793], [7.22, 0.104, 7.488], [2.601, 5.574, 11.189], [5.75, 8.758, 8.304], [9.016, 5.047, 7.526], [2.831, 7.26, 6.47], [2.395, 1.203, 13.14], [5.486, 7.492, 12.592], [1.318, 0.357, 6.407], [1.547, 7.996, 7.197], [1.588, 3.128, 9.977], [2.493, 6.01, 12.793], [1.527, 4.345, 11.071], [7.268, 7.373, 6.112], [4.265, 6.544, 6.794], [8.008, 6.906, 12.038], [5.257, 3.793, 6.805], [1.049, 0.831, 7.944], [6.446, 6.487, 11.783], [5.643, 7.14, 6.151], [7.098, 10.354, 5.876], [4.699, 2.453, 10.665], [4.231, 8.416, 10.269], [0.276, 7.023, 7.48], [9.529, 10.331, 11.238], [6.175, 4.964, 12.195], [0.207, 3.018, 9.18], [8.124, 0.929, 5.214], [9.324, 7.197, 11.166], [4.003, 9.28, 13.912], [0.444, 1.846, 23.355], [0.445, 7.101, 23.353], [5.697, 2.999, 23.777], [8.153, 1.848, 18.302], [3.887, 4.142, 16.004], [9.198, 8.25, 23.778], [9.195, 9.686, 22.249], [0.48, 0.261, 19.661], [5.793, 0.026, 15.348], [2.189, 8.248, 23.779], [7.444, 7.102, 23.358], [7.444, 0.597, 21.769], [3.944, 0.596, 21.767], [2.195, 4.435, 22.256], [5.695, 8.25, 23.786], [9.195, 5.808, 23.727], [9.327, 9.554, 15.984], [0.955, 10.192, 17.773], [6.921, 4.541, 17.131], [7.205, 6.045, 15.963], [3.982, 0.735, 14.485], [7.321, 0.437, 19.54], [9.135, 4.319, 20.061], [7.448, 3.323, 21.962], [3.944, 5.848, 21.771], [0.448, 5.839, 21.774], [3.298, 7.22, 19.227], [0.446, 3.314, 21.964], [3.944, 7.099, 23.358], [5.692, 0.559, 23.723], [2.193, 9.684, 22.248], [4.828, 2.676, 14.715], [0.444, 8.563, 21.955], [2.197, 5.806, 23.728], [5.696, 4.439, 22.252], [2.216, 4.436, 20.147], [2.764, 8.653, 18.082], [9.201, 9.901, 19.933], [5.694, 9.687, 22.254], [9.198, 4.437, 22.256], [0.419, 3.982, 19.414], [5.636, 4.719, 20.176], [7.853, 4.83, 14.491], [4.185, 0.767, 19.619], [5.713, 9.886, 20.172], [2.192, 2.996, 23.785], [0.39, 2.075, 18.887], [3.945, 3.322, 21.967], [5.833, 1.89, 19.516], [2.959, 1.83, 18.433], [3.89, 5.406, 19.601], [5.259, 0.58, 12.553], [9.193, 0.556, 23.722], [3.945, 8.57, 21.969], [0.444, 0.59, 21.77], [0.559, 4.665, 17.607], [4.086, 4.471, 17.876], [7.443, 5.849, 21.774], [3.848, 8.023, 16.538], [1.587, 1.609, 17.014], [9.195, 2.998, 23.782], [5.693, 5.808, 23.726], [2.32, 2.891, 15.634], [7.445, 1.853, 23.351], [0.646, 6.033, 16.207], [7.444, 8.57, 21.967], [2.193, 0.554, 23.72], [3.944, 1.849, 23.352], [6.386, 3.83, 13.805], [2.268, 9.912, 20.047], [2.395, 0.184, 15.738], [0.748, 9.289, 15.723], [4.267, 9.989, 18.068], [10.35, 1.756, 15.793], [7.184, 3.743, 19.048], [6.202, 7.835, 15.086], [0.635, 2.81, 14.067], [3.99, 7.133, 14.531], [5.954, 9.236, 13.576], [2.648, 5.655, 15.663], [8.686, 8.353, 17.508], [0.427, 5.089, 14.258], [9.181, 6.641, 16.349], [1.074, 7.582, 14.449], [8.202, 1.017, 16.262], [7.634, 2.014, 14.253], [1.044, 7.796, 17.119], [5.678, 8.976, 16.798], [6.981, 7.46, 17.514], [1.824, 1.708, 10.697], [7.343, 9.956, 17.748]]}, "structure_after_r2SCAN": {"cell_angstrom": [10.5, 10.5, 29.0], "elements": "O O O O O O Si O O O O Si O Si O O O O O O Si Si O O O Si O O Si Si O O Si O O O Si Si O O O Si O Si O Si O O O O O Si Si Si O O Si Si O Si O Si O Si O O O Si O O O Si O Hf Hf O O Hf O Hf Hf O O Hf O O Hf O O O O O Hf Hf Hf O O O O O O Hf O Hf O O O Hf O Hf O Hf Hf Hf O O Hf O O O O O O Hf O O O O O O O O Hf O O O Hf Hf O O Hf Hf O O Sc O O Y O Y Y Sc O Sc O O O Y O O Sc O O O", "tags": "01110010100100101010101110010100001011001011010001100111001001001101110112221122112222222111111122212222122211122111112121111222112112212122211111111111111111111111", "positions_angstrom": [[5.513, 0.102, 5.527], [9.645, 0.672, 9.845], [2.309, 9.58, 11.081], [6.393, 6.781, 10.103], [1.048, 9.253, 6.291], [4.401, 6.578, 8.416], [4.323, 3.634, 9.65], [0.268, 1.223, 5.486], [9.734, 2.479, 12.455], [9.171, 1.807, 7.472], [7.974, 6.078, 5.358], [5.844, 1.392, 11.217], [6.774, 4.021, 6.336], [9.333, 6.546, 8.1], [8.337, 0.167, 12.211], [2.059, 8.61, 8.605], [9.505, 8.76, 10.778], [5.366, 3.629, 8.418], [9.421, 6.453, 9.703], [2.837, 3.448, 8.978], [5.272, 7.586, 9.309], [8.251, 4.642, 6.137], [4.056, 4.961, 10.609], [0.113, 6.723, 12.07], [5.442, 5.218, 14.848], [6.03, 10.327, 8.542], [4.247, 4.987, 6.374], [6.34, 0.363, 10.035], [10.263, 1.562, 8.625], [2.66, 8.376, 10.079], [8.074, 7.434, 7.545], [4.642, 2.486, 6.119], [9.298, 1.867, 5.852], [9.106, 3.44, 5.415], [0.344, 0.046, 12.197], [2.879, 0.58, 6.026], [8.338, 1.771, 12.671], [1.039, 6.37, 13.32], [4.71, 0.629, 8.001], [7.489, 8.835, 5.431], [7.09, 2.359, 11.742], [4.408, 0.924, 6.411], [2.157, 6.854, 10.365], [1.85, 0.471, 11.756], [7.22, 0.104, 7.488], [2.64, 5.535, 11.146], [5.75, 8.758, 8.304], [9.016, 5.047, 7.526], [2.831, 7.26, 6.47], [2.492, 1.155, 13.067], [5.551, 7.416, 12.524], [1.318, 0.357, 6.407], [1.547, 7.996, 7.197], [1.602, 3.087, 9.98], [2.577, 6.009, 12.724], [1.582, 4.281, 11.1], [7.268, 7.373, 6.112], [4.265, 6.544, 6.794], [8.066, 6.943, 12.003], [5.257, 3.793, 6.805], [1.049, 0.831, 7.944], [6.532, 6.447, 11.713], [5.643, 7.14, 6.151], [7.098, 10.354, 5.876], [4.735, 2.427, 10.646], [4.255, 8.362, 10.277], [0.276, 7.023, 7.48], [9.589, 10.295, 11.206], [6.31, 4.904, 12.059], [0.215, 3.013, 9.186], [8.124, 0.929, 5.214], [9.389, 7.189, 11.136], [4.165, 9.239, 13.815], [0.68, 1.765, 23.188], [0.681, 7.02, 23.187], [5.933, 2.918, 23.61], [8.457, 1.765, 18.209], [4.035, 4.104, 15.869], [9.434, 8.17, 23.611], [9.432, 9.605, 22.083], [0.685, 0.192, 19.507], [5.972, -0.032, 15.206], [2.426, 8.168, 23.613], [7.68, 7.021, 23.192], [7.68, 0.516, 21.602], [4.18, 0.516, 21.6], [2.431, 4.354, 22.09], [5.931, 8.169, 23.619], [9.431, 5.727, 23.56], [9.501, 9.504, 15.859], [1.14, 10.162, 17.62], [7.187, 4.449, 16.968], [7.4, 6.012, 15.853], [4.151, 0.69, 14.384], [7.551, 0.357, 19.4], [9.36, 4.262, 19.917], [7.684, 3.242, 21.795], [4.181, 5.767, 21.605], [0.684, 5.758, 21.607], [3.506, 7.181, 19.094], [0.682, 3.233, 21.798], [4.18, 7.018, 23.191], [5.928, 0.478, 23.557], [2.43, 9.603, 22.082], [4.977, 2.642, 14.585], [0.681, 8.482, 21.788], [2.433, 5.725, 23.561], [5.932, 4.358, 22.086], [2.47, 4.376, 19.986], [2.97, 8.598, 17.943], [9.424, 9.794, 19.772], [5.93, 9.606, 22.088], [9.434, 4.356, 22.089], [0.654, 3.935, 19.31], [5.865, 4.628, 20.01], [8.022, 4.856, 14.315], [4.419, 0.7, 19.453], [5.942, 9.813, 20.006], [2.429, 2.915, 23.618], [0.686, 2.03, 18.787], [4.181, 3.241, 21.801], [6.073, 1.804, 19.316], [3.242, 1.773, 18.215], [4.131, 5.368, 19.454], [5.353, 0.562, 12.494], [9.43, 0.475, 23.555], [4.182, 8.489, 21.802], [0.68, 0.509, 21.604], [0.774, 4.616, 17.503], [4.3, 4.462, 17.717], [7.68, 5.768, 21.607], [4.053, 7.955, 16.417], [1.789, 1.581, 16.891], [9.431, 2.917, 23.615], [5.929, 5.727, 23.56], [2.454, 2.866, 15.488], [7.681, 1.772, 23.184], [0.833, 6.006, 16.13], [7.68, 8.49, 21.801], [2.429, 0.473, 23.554], [4.18, 1.768, 23.186], [6.539, 3.828, 13.711], [2.485, 9.861, 19.877], [2.584, 0.138, 15.635], [0.921, 9.292, 15.617], [4.49, 9.921, 17.918], [10.528, 1.682, 15.65], [7.422, 3.664, 18.899], [6.4, 7.797, 14.962], [0.757, 2.804, 13.965], [4.139, 7.099, 14.417], [6.118, 9.188, 13.495], [2.799, 5.616, 15.536], [8.89, 8.306, 17.399], [0.541, 5.087, 14.186], [9.369, 6.611, 16.247], [1.229, 7.59, 14.365], [8.411, 0.976, 16.149], [7.772, 2.023, 14.164], [1.224, 7.766, 17.025], [5.881, 8.921, 16.682], [7.168, 7.407, 17.408], [1.842, 1.639, 10.639], [7.549, 9.912, 17.59]]}, "run_times": ["melt and quench of 2 cells with the learned potential PET-MAD, 64 runs (164 atoms): 2,066 to 5,312 s each on 4 vCPUs (AMD EPYC, Intel Xeon).", "r²SCAN relaxation, 128 runs (164 atoms): 88 to 698 s each on 16 vCPUs (AMD EPYC, Intel Xeon).", "HSE06 single point, 4 runs (164 atoms): 453 to 908 s each on 16 vCPUs (AMD EPYC, Intel Xeon)."]}